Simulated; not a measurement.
{"formula": "MgHfTi", "space_group": "Cmcm", "property": "electric field gradients and quadrupole couplings", "method": {"name": "r²SCAN", "program": "dft", "known_error": "In our tests on 74 crystals, 83 quadrupole couplings of various elements lay typically 10% from the measured ones, and within 25% four times in five, though small ones can be far off."}, "notes": ["The gradients are for atoms at rest. Vzz is the tensor's principal value of largest size. A coupling is the size of eQVzz/h, for the isotope's tabulated quadrupole moment Q (Stone, IAEA, INDC(NDS)-0833, 2021).", "Spin–orbit coupling is left out, which can move the gradients at and beside Hf. In our tests it moved some heavy elements' by next to nothing, and Bi's in Bi₂Se₃ by over half."], "caution": "Some of these results are doubtful; see the notes after them.", "values": {"sites": {"Mg": {"Vzz_1e21_V_per_m2": 1.06, "asymmetry": 0.46, "isotope": "25Mg", "quadrupole_coupling_size_MHz": 5.08, "highest_NQR_line_MHz": 1.47}, "Hf": {"Vzz_1e21_V_per_m2": 9.56, "asymmetry": 0.54, "isotope": "177Hf", "quadrupole_coupling_size_MHz": 779, "highest_NQR_line_MHz": 162}, "Ti": {"Vzz_1e21_V_per_m2": -1.02, "asymmetry": 0.92, "Vzz_axis": "along a", "isotope": "49Ti", "quadrupole_coupling_size_MHz": 6.06, "highest_NQR_line_MHz": 1.18}}}, "structure": {"cell": {"a": 3.006, "b": 17.433, "c": 4.713}, "sites": [["Mg", "4c", 0, 0.2057, 0.25], ["Hf", "4c", 0, 0.3902, 0.25], ["Ti", "4c", 0, 0.034, 0.25]], "relaxed_in": "r²SCAN", "starting_structure": "a calculated one from the Alexandria database"}, "ground_state": {"method": "r²SCAN", "program": "dft", "energy_above_hull_meV_per_atom": 85, "magnetic_order": "none"}, "notes_on_the_results": {"notes": ["At Mg and Hf, a coarser mesh of k-points may change the gradient by up to a quarter, or by 0.04 × 10²¹ V/m² where it is small.", "Where the asymmetry is near 1, Vzz's sign and axis say little."]}, "run_times": {"this_property": ["r²SCAN single point with electric field gradients, 2 runs (6 atoms): 23 s (1,800 k-points) and 38 s (3,240 k-points) on 16 vCPUs (Intel Xeon)."]}}